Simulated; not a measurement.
{"formula": "KCu2TcCl8", "space_group": "P-1", "property": "relaxed structure and formation energy", "method": {"name": "r²SCAN+U+rVV10 (U = 3 eV on Cu)", "program": "dft", "known_error": "On oxides, oxysalts and halides of mono- and divalent Cu in our tests, each left out of the fit of its elements' energies, it missed measured formation enthalpies by 0.02 eV per atom on average. Its competing phases and elements may have used any of our builds. Put on one zero, their energies agreed within 0.13 meV per atom in nine of ten, but about one magnetic run in fifty ended in another state."}, "notes": ["A learned potential took the relaxation's first steps, and DFT finished it. No distortion of lower symmetry was looked for, except any that an order of spins or orbitals brings, so the crystal may be unstable against one.", "The hull is built from a list of measured and predicted phases of these elements, in the same method. Most of those were relaxed by a learned potential and then loosely by DFT, which in a few left the potential's cell as it was.", "The energies of the metals with a U, and of O₂, F₂ and Cl₂, each have a shift that is fitted to measured formation enthalpies.", "The density takes Tc's mass number as 98.", "A label such as Cl1 counts that element's sites, in the structure's order.", "The formation energy is relative to bcc K, Cu's fitted energy, hcp Tc and Cl₂'s fitted energy.", "Our list of phases has no other structure of this formula, so none was compared.", "Technetium has no stable isotope, so this crystal is radioactive.", "Its gap is called direct or indirect in the zone of the magnetic cell, which is twice as large as the crystal's primitive cell and folds its bands.", "r²SCAN+U+rVV10 can choose the wrong magnetic order, or give one to a crystal that really has none."], "caution": "Some of these results are doubtful; see the notes after them.", "values": {"formation_energy_eV_per_atom": -1.081, "energy_above_hull_meV_per_atom": 49, "band_gap_eV": 0.39, "gap_is_direct": false, "least_direct_gap_eV": 0.4, "density_g_per_cm3": 3.1, "volume_Å3_per_atom": 24.45, "magnetic_order": "antiferromagnetic", "kind_of_order_is_decided_in_this_method": true, "net_moment_μB_per_formula_unit": 0.0, "dimensions_of_bonding": 3, "is_polar": false, "nearest_neighbours_Å": {"Cu–Cl": 2.22, "Tc–Cl": 2.33, "K–Cl": 3.08}, "neighbours": {"K": "8 Cl at 3.08 to 3.58 Å [2 more Cl at 4.04 Å]", "Cu": "4 Cl at 2.22 to 2.47 Å [CuCl₄, with angles of 96 to 150°]", "Tc": "6 Cl (2 at 2.33, 2 at 2.37 and 2 at 2.39 Å) [TcCl₆ octahedron]", "Cl1": "1 Tc at 2.39 Å, 1 Cu at 2.47 Å (Tc–Cl–Cu 119°) and 1 K at 3.31 Å", "Cl2": "1 Tc at 2.33 Å and 1 K at 3.08 Å", "Cl3": "1 Cu at 2.26 Å and 1 Tc at 2.37 Å (Cu–Cl–Tc 104°)", "Cl4": "2 Cu at 2.22 and 2.30 Å (84° apart) and 2 K at 3.22 and 3.58 Å"}, "shortest_distances_of_other_pairs_Å": {"Cu–Cu": 3.03, "Cu–Tc": 3.66}, "lowest_mixture_of_other_formulas": [{"formula": "Cu2TcCl6", "space_group": "R-3", "share_of_atoms": 0.375, "formation_energy_eV_per_atom": -0.871, "structure_is_from": "our own calculations"}, {"formula": "K2TcCl6", "space_group": "Fm-3m", "share_of_atoms": 0.375, "formation_energy_eV_per_atom": -1.637, "structure_is_from": "the Materials Project"}, {"formula": "CuCl2", "space_group": "C2/m", "share_of_atoms": 0.25, "formation_energy_eV_per_atom": -0.754, "structure_is_from": "the Materials Project"}], "energy_above_that_mixture_meV_per_atom": 49}, "structure": {"cell": {"a": 5.985, "b": 6.431, "c": 8.12, "alpha": 72.26, "beta": 81.04, "gamma": 83.64}, "sites": [["K", "1a", 0, 0, 0], ["Cu", "2i", 0.4898, 0.5144, 0.8114], ["Tc", "1g", 0, 0.5, 0.5], ["Cl", "2i", 0.0879, 0.513, 0.7739], ["Cl", "2i", 0.1628, 0.8314, 0.3614], ["Cl", "2i", 0.352, 0.3013, 0.4575], ["Cl", "2i", 0.5027, 0.7726, 0.9527]], "relaxed_in": "r²SCAN+U+rVV10 (U = 3 eV on Cu)", "before_relaxation": {"source": "a calculated one from the Alexandria database", "space_group": "P-1", "cell": {"a": 6.162, "b": 6.862, "c": 8.392, "alpha": 70.81, "beta": 82.7, "gamma": 84.98}, "sites": [["K", "1a", 0, 0, 0], ["Cu", "2i", 0.4858, 0.521, 0.8155], ["Tc", "1g", 0, 0.5, 0.5], ["Cl", "2i", 0.1114, 0.4893, 0.767], ["Cl", "2i", 0.1545, 0.8208, 0.3685], ["Cl", "2i", 0.3374, 0.3224, 0.4419], ["Cl", "2i", 0.4857, 0.7616, 0.9558]]}}, "notes_on_the_results": {"notes": ["Through its 4 Cl, Cu shares an edge with 1 Cu, and corners with 2 Tc. Through its 6 Cl, Tc shares corners with 4 Cu. That count leaves out K.", "Occupations of the d shells' natural orbitals, out of 1 for each spin, with U = 3 eV on Cu: Cu, majority 1.00 × 3, 0.99 × 2 and minority 1.00 × 2, 0.99 × 2, 0.70.", "The electrons with a U may settle in several states, and this is the lowest that a search found in this cell.", "The crystal has moments on Tc, which has no U, and in our tests on such compounds the gap in r²SCAN+U+rVV10 was typically a third of HSE06's."]}, "run_times": {"relaxation_and_ground_state": ["The learned potential PET-MAD, first guess at the structure, which DFT may not use (12 atoms): 12 s on 4 vCPUs (Intel Xeon).", "r²SCAN+U+rVV10 single point, 38 runs: from 7 s (12 atoms, 100 k-points, light settings) to 4.2 min (12 atoms, 100 k-points, spin-polarised, light settings) on 16 vCPUs, summing to 20 min.", "r²SCAN+U+rVV10 search for the lowest filling of the orbitals, 2 runs (spin-polarised, light settings): 47 s (24 atoms, 6 k-points) and 89 s (12 atoms, 12 k-points) on 4 vCPUs (Intel Xeon).", "r²SCAN+U+rVV10 relaxation (12 atoms, 72 k-points, spin-polarised, 6 steps): 25 s on 16 vCPUs (Intel Xeon).", "r²SCAN+U+rVV10 single point with band energies, 3 runs (24 atoms, 180 k-points, spin-polarised): from 66 s (bands at 30 k-points) to 2.8 min (bands at 156 k-points) on 16 vCPUs (Intel Xeon), summing to 5.1 min.", "Together these used 6.9 vCPU-hours."]}}